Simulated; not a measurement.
{"formula": "Tl3VSe2S2", "space_group": "Fmm2", "property": "refractive index and optical absorption", "method": {"name": "r²SCAN+rVV10 by independent particles, moved to HSE06's gap, without excitons, local fields, phonons or spin–orbit coupling", "program": "dft", "known_error": "In our tests on 54 crystals with direct gaps over 1.2 eV, it missed the refractive index measured below the gap by 3% on average, while Abbe numbers were about a quarter too high, and absorption near the edge was often only half the measured."}, "notes": ["If p, d or f levels of Tl form a band edge, spin–orbit coupling mixes them, which can brighten a weak or forbidden transition, though not one that parity forbids, and can shrink the spread between polarisations.", "The onsets share the error of HSE06's gap. We have no test on such crystals, and in our tests on other compounds of early transition metals HSE06 was usually wider than the measured gap, mostly an edge of absorption, by 0.4 to 1.0 eV.", "Coordinates of k are in the reciprocal axes of the conventional cell.", "The remaining notes are on the crystal's structure and ground state.", "The gap in r²SCAN+rVV10 is typically 20 to 30% too narrow, by our tests."], "caution": "Some of these results are doubtful; see the notes after them.", "values": {"refractive_index_at_long_wavelengths": 2.9, "electronic_permittivity": 8.39, "refractive_index_at_589_nm": 3.42, "refractive_index_at_589_nm_by_polarisation": {"along a": 3.31, "along b": 3.56, "along c": 3.4}, "birefringence_at_long_wavelengths": 0.038, "birefringence_at_589_nm": 0.246, "abbe_number": null, "onset_of_direct_absorption_at_1_per_μm_eV": 2.15, "onset_above_band_gap_eV": 0.1, "onset_of_direct_absorption_at_10_per_μm_eV": 2.53, "direct_absorption_at_589_nm_per_μm": 0.73, "efficiency_of_an_ideal_solar_cell_0.5_μm_thick_by_direct_absorption_percent": 18.6}, "structure": {"cell": {"a": 10.512, "b": 11.012, "c": 7.649}, "sites": [["Tl", "4a", 0, 0, 0], ["Tl", "8b", 0.25, 0.25, 0.0477], ["V", "4a", 0, 0, 0.5108], ["Se", "8c", 0, 0.1714, 0.341], ["S", "8d", 0.1653, 0, 0.6747]], "relaxed_in": "r²SCAN+rVV10", "starting_structure": "a calculated one from the Materials Project"}, "ground_state": {"method": "r²SCAN+rVV10", "program": "dft", "energy_above_hull_meV_per_atom": 0, "magnetic_order": "none"}, "notes_on_the_results": {"notes": ["Every transition is moved up by 0.52 eV, which makes the least direct gap 2.05 eV, as in HSE06. That is also its band gap.", "The transition across r²SCAN+rVV10's least direct gap, at the zone-boundary point k = (1, 0, 0), is weak: its Kane energy 2|p|²/m is 0.57 eV, as a mean over polarisations (0.00 along a, 1.7 along b and 0.00 along c). The first transition at that point whose mean Kane energy is 1 eV or more lies 0.82 eV higher.", "Some polarisation reaches 1 per μm at 2.07 eV, and at 2.42 eV all of them do, a spread of 0.36 eV. By axis, it is first reached at 2.42 eV along a, 2.07 eV along b and 2.37 eV along c.", "Up to 9 eV, the mean ε₂, smoothed by 0.1 eV, has a peak of 12 at 3.3 eV.", "Light of 589 nm lies above the direct gap, so the index there is the real part of a complex one, which we haven't tested and which can change fast with the wavelength. The mean index rises by 0.5956 from 656 to 486 nm, for an Abbe number of 4.1, which doesn't count, since the crystal absorbs at or near those wavelengths.", "Sunlight (AM1.5G) offers 13.5 mA/cm² above the band gap of 2.05 eV, of which a film 500 nm thick on a mirror, with no reflection at its front, absorbs 11.6. With only the radiative loss of a perfect absorber with that gap, a film's efficiency would be 18.6%."]}, "run_times": {"this_property": ["HSE06 single point with band energies (8 atoms, 45 k-points, bands at 4 k-points): 17 s on 16 vCPUs (AMD EPYC).", "r²SCAN+rVV10 single point with independent-particle optics (8 atoms, 72 k-points, 36-point k-mesh for the optics, 93 bands, k·p interpolation between the k-points): 33 s on 4 vCPUs (AMD EPYC).", "r²SCAN+rVV10 single point with independent-particle optics (8 atoms, 72 k-points, 1 k-point for the optics, 21 empty bands): 32 s on 4 vCPUs (AMD EPYC).", "Together these used 8.9 vCPU-minutes."]}}